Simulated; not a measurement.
{"formula": "Mo2Co6P3", "space_group": "Pmmn", "property": "electric field gradients and quadrupole couplings", "method": {"name": "r²SCAN", "program": "dft", "known_error": "In our tests on 74 crystals, none a known magnet or with a U, 83 quadrupole couplings lay typically 10% from the measured ones, but small ones can be far off, and in four salts with nearly degenerate d orbitals Fe's Mössbauer splittings were mostly 1.6 to 3 times too large."}, "notes": ["The gradients are for atoms at rest. Vzz is the tensor's principal value of largest size. A coupling is the size of eQVzz/h, for the isotope's tabulated quadrupole moment Q (Stone, IAEA, INDC(NDS)-0833, 2021). A site's number counts its element's sites in the structure's order.", "The gradients are those of the magnetic state, whose order, uneven filling of the orbitals or slight distortion can give a site a gradient or an asymmetry that the structure's symmetry forbids. Where it makes a site's atoms differ, the largest is given. An NQR line leaves out the hyperfine field of that order, which would split it.", "The remaining notes are on the crystal's structure and ground state.", "r²SCAN puts the magnetic metals Cr, Fe and Co too low in energy beside many of their compounds, so one that has been made can seem unstable, most of all where that element is among its competing phases.", "r²SCAN can give a metal moments that are too large, or that the real one lacks, and can choose the wrong order."], "caution": "Some of these results are doubtful; see the notes after them.", "structure": {"origin_choice": 2, "cell": {"a": 3.502, "b": 12.662, "c": 5.676}, "sites": [["Mo", "4e", 0.25, 0.0792, 0.1163], ["Co", "2a", 0.25, 0.25, 0.7128], ["Co", "2b", 0.25, 0.75, 0.9449], ["Co", "4e", 0.25, 0.0403, 0.6233], ["Co", "4e", 0.25, 0.6512, 0.5571], ["P", "2a", 0.25, 0.25, 0.3127], ["P", "4e", 0.25, 0.6157, 0.1832]], "relaxed_in": "r²SCAN", "starting_structure": "a guess, made by putting other elements into another crystal's structure, and relaxing or resizing it with learned potentials"}, "values": {"sites": {"Mo": {"Vzz_1e21_V_per_m2": -7.73, "asymmetry": 0.16, "isotope": "95Mo", "quadrupole_coupling_size_MHz": 4.11, "highest_NQR_line_MHz": 1.23}, "Co1": {"Vzz_1e21_V_per_m2": 4.33, "asymmetry": 0.93, "Vzz_axis": "along b", "isotope": "59Co", "quadrupole_coupling_size_MHz": 44.0, "highest_NQR_line_MHz": 8.55}, "Co2": {"Vzz_1e21_V_per_m2": -0.83, "asymmetry": 0.92, "Vzz_axis": "along a", "isotope": "59Co", "quadrupole_coupling_size_MHz": 8.39, "highest_NQR_line_MHz": 1.64}, "Co3": {"Vzz_1e21_V_per_m2": 3.75, "asymmetry": 0.3, "Vzz_axis": "at 50° to its shortest bond (to P)", "isotope": "59Co", "quadrupole_coupling_size_MHz": 38.1, "highest_NQR_line_MHz": 8.08}, "Co4": {"Vzz_1e21_V_per_m2": 0.72, "asymmetry": 0.6, "Vzz_axis": "at 69° to its shortest bond (to P)", "isotope": "59Co", "quadrupole_coupling_size_MHz": 7.27, "highest_NQR_line_MHz": 1.5}, "P1": {"Vzz_1e21_V_per_m2": -1.91, "asymmetry": 0.47}, "P2": {"Vzz_1e21_V_per_m2": -1.88, "asymmetry": 0.1}}}, "ground_state": {"method": "r²SCAN", "program": "dft", "energy_above_hull_meV_per_atom": 94, "magnetic_order": "ferromagnetic"}, "notes_on_the_results": {"notes": ["By Löwdin's projections, Co1's d orbitals hold 7.90 electrons, and dxy + dx²−y² − (dxz + dyz)/2 − dz² is +0.10, with z along the axis of Vzz; Co2's d orbitals hold 8.04 electrons, and dxy + dx²−y² − (dxz + dyz)/2 − dz² is −0.10, with z along the axis of Vzz; Co3's d orbitals hold 7.82 electrons, and dxy + dx²−y² − (dxz + dyz)/2 − dz² is +0.10, with z along the axis of Vzz. These counts move charge from anions to cations, so they compare only between sites with like neighbours, and to about 0.03 electron. A positive imbalance makes Vzz more positive, but uneven p orbitals, which aren't counted, often outweigh it.", "At Mo, P1 and P2, a coarser mesh of k-points may change the gradient by up to a quarter, or by 0.04 × 10²¹ V/m² where it is small.", "Where the asymmetry is near 1, Vzz's sign and axis say little."]}, "run_times": {"this_property": ["r²SCAN single point with electric field gradients, 2 runs (22 atoms, spin-polarised): 1.8 min (360 k-points) and 3.2 min (756 k-points) on 16 vCPUs (Intel Xeon).", "r²SCAN single point (22 atoms, 360 k-points, spin-polarised): 2.4 min on 16 vCPUs (Intel Xeon).", "Together these used 1.9 vCPU-hours."]}}